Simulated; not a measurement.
{"formula": "Cs2PbTeSe", "space_group": "P2_1/m", "property": "band gap", "method": {"name": "HSE06, without phonons or spin–orbit coupling, but for the values that name the coupling", "program": "dft", "known_error": "In our tests on 56 compounds of Tl, Pb or Bi, HSE06 without spin–orbit coupling missed the measured gap by 0.5 eV on average, and was usually too wide."}, "notes": ["HSE06's band edges were sought on its k-mesh, at points where the ground state's bands lie at or near their edges, and where its own levels pointed to a narrower gap. So a place that symmetry doesn't fix is usually taken from those bands, and is only rough.", "The change that spin–orbit coupling makes to the gap is from HSE06 made self-consistent with it.", "In our tests on 16 gaps under 4 eV, HSE06 with the coupling was 0.2 eV narrower than measured on average, and it can be 1 eV narrower in an ionic crystal.", "Coordinates of k are in the reciprocal axes of the conventional cell."], "values": {"band_gap_eV": 1.6, "gap_type": "indirect", "valence_top_at": "near k = (0.46, 0.12, 0.02)", "conduction_bottom_at": "zone-boundary point k = (0, 0, 0.5)", "least_direct_gap_eV": 1.87, "least_direct_gap_at": "Γ", "band_gap_with_spin_orbit_eV": 1.38, "least_direct_gap_with_spin_orbit_eV": 1.62}, "structure": {"cell": {"a": 9.911, "b": 4.694, "c": 10.522, "beta": 101.81}, "sites": [["Cs", "2e", 0.1381, 0.25, 0.3854], ["Cs", "2e", 0.2915, 0.25, 0.9066], ["Pb", "2e", 0.5168, 0.25, 0.3759], ["Te", "2e", 0.629, 0.25, 0.7942], ["Se", "2e", 0.779, 0.25, 0.3487]], "relaxed_in": "r²SCAN+rVV10", "starting_structure": "a calculated one from the Alexandria database"}, "ground_state": {"method": "r²SCAN+rVV10", "program": "dft", "energy_above_hull_meV_per_atom": 28, "band_gap_eV": 1.34, "band_gap_with_spin_orbit_eV": 1.15, "magnetic_order": "none"}, "run_times": {"this_property": ["HSE06 single point with band energies (10 atoms, 48 k-points, bands at 4 k-points): 38 s on 32 vCPUs (Intel Xeon).", "HSE06 single point with band energies (10 atoms, 12 k-points, bands at 3 k-points): 13 s on 16 vCPUs (AMD EPYC).", "HSE06+SOC single point with band energies (10 atoms, 12 k-points, bands at 3 k-points): 2.8 min on 32 vCPUs (Intel Xeon).", "Together these used 1.9 vCPU-hours."]}}